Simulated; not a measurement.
{"formula": "AgZnScF6", "space_group": "P-31c", "property": "relaxed structure and formation energy", "method": {"name": "r²SCAN", "program": "dft", "known_error": "On oxides and halides in our tests, it missed measured formation enthalpies by 0.07 eV per atom and volumes by 1% on average. Its competing phases and elements may have used any of our builds. Put on one zero, their energies agreed within 0.13 meV per atom in nine of ten, but about one magnetic run in fifty ended in another state."}, "notes": ["A learned potential took the relaxation's first steps, and DFT finished it. No distortion of lower symmetry was looked for, except any that an order of spins or orbitals brings, so the crystal may be unstable against one.", "The hull is built from a list of measured and predicted phases of these elements, in the same method. Most of those were relaxed by a learned potential and then loosely by DFT, which in a few left the potential's cell as it was.", "In our tests the cohesive energies of 22 transition metals missed by 0.4 eV per atom on average, and a compound carries its elements' errors in proportion.", "Our list of phases has no other structure of this formula, so none was compared.", "r²SCAN puts Cu's and Ag's filled d levels too high, so such a compound's gap is typically 1 to 2 eV too narrow, and can close."], "structure": {"cell": {"a": 5.444, "c": 10.007}, "sites": [["Ag", "2b", 0, 0, 0], ["Zn", "2c", "1/3", "2/3", 0.25], ["Sc", "2d", "2/3", "1/3", 0.25], ["F", "12i", 0.0014, 0.3727, 0.642]], "relaxed_in": "r²SCAN", "before_relaxation": {"source": "a calculated one from the Alexandria database", "space_group": "P-31c", "cell": {"a": 5.531, "c": 10.277}, "sites": [["Ag", "2b", 0, 0, 0], ["Zn", "2c", "1/3", "2/3", 0.25], ["Sc", "2d", "2/3", "1/3", 0.25], ["F", "12i", 0.0038, 0.374, 0.6437]]}}, "values": {"formation_energy_eV_per_atom": -2.97, "energy_above_hull_meV_per_atom": 49, "cohesive_energy_eV_per_atom": 4.49, "band_gap_eV": 3.18, "gap_is_direct": true, "least_direct_gap_eV": 3.18, "density_g_per_cm3": 4.3, "volume_Å3_per_atom": 14.27, "magnetic_order": "none", "dimensions_of_bonding": 3, "is_polar": false, "nearest_neighbours_Å": {"Sc–F": 2.03, "Zn–F": 2.04, "Ag–F": 2.47}, "neighbours": {"Ag": "6 F at 2.47 Å [AgF₆ octahedron]", "Zn": "6 F at 2.04 Å [ZnF₆ octahedron, angles 78 to 94°]", "Sc": "6 F at 2.03 Å [ScF₆ octahedron, angles 79 to 94°]", "F": "1 Sc at 2.03 Å, 1 Zn at 2.04 Å (Sc–F–Zn 101°) and 1 Ag at 2.47 Å"}, "shortest_distances_of_other_pairs_Å": {"Zn–Sc": 3.14}, "lowest_mixture_of_other_formulas": [{"formula": "Ag2ScF5", "space_group": "Pnma", "share_of_atoms": 0.444, "formation_energy_eV_per_atom": -2.72, "structure_is_by_analogy": true}, {"formula": "ZnF2", "space_group": "P4_2/mnm", "share_of_atoms": 0.333, "formation_energy_eV_per_atom": -2.591, "structure_is_from": "the Materials Project"}, {"formula": "ScF3", "space_group": "Pm-3m", "share_of_atoms": 0.222, "formation_energy_eV_per_atom": -4.256, "structure_is_from": "the Materials Project"}], "energy_above_that_mixture_meV_per_atom": 49}, "notes_on_the_results": {"notes": ["Through its 6 F, Ag shares corners with 6 Zn and 6 Sc. Through its 6 F, Zn shares edges with 3 Sc, and corners with 6 Ag. Through its 6 F, Sc shares edges with 3 Zn, and corners with 6 Ag.", "The formation energy is relative to fcc Ag, hcp Zn, hcp Sc (ferromagnetic in r²SCAN, unlike the real metal; the moments lower that metal by about 40 meV per Sc atom) and F₂ molecules.", "No moments survive from a start with parallel spins.", "The band gap is direct, at Γ. The valence bands are as high at M, to within 0.01 eV."]}, "run_times": {"relaxation_and_ground_state": ["The learned potential PET-MAD, first guess at the structure, which DFT may not use (18 atoms): 14 s on 4 vCPUs (AMD EPYC).", "r²SCAN single point (18 atoms, 48 k-points, spin-polarised): 15 s on 4 vCPUs (AMD EPYC).", "r²SCAN relaxation (18 atoms, 48 k-points, 5 steps): 14 s on 4 vCPUs (AMD EPYC).", "r²SCAN relaxation (18 atoms, 196 k-points, 2 steps): 7 s on 16 vCPUs (AMD EPYC).", "r²SCAN single point with band energies, 2 runs (18 atoms, 48 k-points): 12 s (bands at 36 k-points) and 15 s (bands at 33 k-points) on 4 vCPUs (AMD EPYC).", "Together these used 6.5 vCPU-minutes."]}}